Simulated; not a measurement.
{"formula": "Cu2CdGeTe3S", "space_group": "Cm", "property": "Seebeck coefficient against doping and temperature", "of": {"carriers": "holes"}, "method": {"name": "Boltzmann equation at a constant relaxation time, on r²SCAN's bands with spin–orbit coupling and without rVV10", "program": "The DFT code and BoltzTraP2 26.3.1", "known_error": "In our tests on six undoped semimetals at 300 K, it had the wrong sign in four, and missed the measured coefficients by 9 to 177 μV/K. In later tests with the DFT code on ScAs and WSi₂, whose bands overlap by over 1 eV, it had the right signs, and missed their small coefficients by up to 7 μV/K. In our tests on 18 doped crystals with gaps under 1 eV in r²SCAN, it missed 76 measured coefficients by 24 μV/K in the median, and nine in ten by under 100."}, "notes": ["BoltzTraP2 interpolated the bands from 399 k-points that symmetry leaves distinct, and misses further points near the edges by about 2 meV.", "The undoped values hang on the gap, and the coefficient above all on the assumption that electrons and holes have the same relaxation time.", "Each mass is that of one parabolic band with as many holes and the same conductivity or Seebeck coefficient. Those are of the holes alone, and count the undoped crystal's own among them.", "The values without an axis are for grains of all orientations side by side. In so low a symmetry the axes are the conductivity's principal ones, which are found anew at each doping and temperature.", "While one sign of carrier conducts, the coefficient depends on how the relaxation time changes with energy, and not on its length. The second set of values has scattering in proportion to the density of states, which in doped crystals missed measurements by more, nearly always falling short, and sometimes had the wrong sign.", "Doping only moves the Fermi level in the static crystal's bands, which is crude at 10²¹ per cm³. Phonon drag and polarons are left out, and whether the crystal can be so doped or so heated isn't calculated.", "The remaining notes are on the crystal's structure and ground state.", "The ground state's two gaps alone don't show whether spin–orbit coupling has inverted the bands.", "r²SCAN+rVV10 puts Cu's and Ag's filled d levels too high, so such a compound's gap is typically 0.6 to 1.1 eV too narrow, and can close."], "caution": "Some of these results are doubtful; see the notes after them.", "values": {"net_doping_per_cm3": [1e+18, 1e+19, 1e+20, 1e+21], "seebeck_coefficient_microvolt_per_K": {"300 K": [295, 206, 93, 46], "600 K": [-34, 187, 175, 90], "900 K": [-47, 23, 218, 125]}, "seebeck_coefficient_with_scattering_by_density_of_states_microvolt_per_K": {"300 K": [146, 111, 29, 1], "600 K": [-134, -7, 68, 8], "900 K": [-115, -101, 46, 22]}, "seebeck_coefficient_by_axis_microvolt_per_K": {"best conducting": {"300 K": [338, 199, 81, 40], "600 K": [67, 233, 157, 80], "900 K": [9, 92, 208, 114]}, "second": {"300 K": [214, 207, 113, 49], "600 K": [-102, 135, 199, 91], "900 K": [-67, -20, 229, 125]}, "third": {"300 K": [223, 233, 110, 55], "600 K": [-126, 121, 199, 104], "900 K": [-106, -43, 232, 142]}}, "conductivity_over_relaxation_time_1e18_per_ohm_m_s": {"300 K": [0.085, 0.67, 4.9, 35], "600 K": [0.59, 0.73, 4.6, 34], "900 K": [1.9, 1.8, 4.3, 31]}, "conductivity_over_relaxation_time_by_axis_1e18_per_ohm_m_s": {"best conducting": {"300 K": [0.17, 1.4, 9.1, 48], "600 K": [0.77, 1.2, 7.9, 46], "900 K": [2.3, 2.4, 6.8, 43]}, "second": {"300 K": [0.048, 0.33, 3.1, 29], "600 K": [0.5, 0.5, 3.1, 28], "900 K": [1.7, 1.6, 3.2, 26]}, "third": {"300 K": [0.043, 0.31, 2.7, 27], "600 K": [0.49, 0.47, 2.7, 27], "900 K": [1.7, 1.5, 2.9, 25]}}, "undoped_seebeck_coefficient_microvolt_per_K": {"300 K": -68, "600 K": -67, "900 K": -54}, "undoped_seebeck_coefficient_with_scattering_by_density_of_states_microvolt_per_K": {"300 K": -177, "600 K": -142, "900 K": -116}, "undoped_seebeck_coefficient_by_axis_microvolt_per_K": {"best conducting": {"300 K": 102, "600 K": 25, "900 K": -1}, "second": {"300 K": -211, "600 K": -119, "900 K": -71}, "third": {"300 K": -199, "600 K": -149, "900 K": -112}}, "undoped_conductivity_over_relaxation_time_1e18_per_ohm_m_s": {"300 K": 0.05, "600 K": 0.6, "900 K": 1.9}, "undoped_conductivity_over_relaxation_time_by_axis_1e18_per_ohm_m_s": {"best conducting": {"300 K": 0.067, "600 K": 0.77, "900 K": 2.3}, "second": {"300 K": 0.043, "600 K": 0.52, "900 K": 1.7}, "third": {"300 K": 0.04, "600 K": 0.52, "900 K": 1.7}}, "undoped_carriers_of_each_sign_per_cm3": {"300 K": 2.6e+17, "600 K": 3.9e+18, "900 K": 1.5e+19}, "fermi_level_below_the_valence_band_top_eV": {"300 K": [-0.04, 0.02, 0.13, 0.37], "600 K": [-0.09, -0.04, 0.1, 0.35], "900 K": [-0.11, -0.09, 0.05, 0.32]}, "conductivity_mass_in_electron_masses": {"300 K": [0.39, 0.42, 0.57, 0.81], "600 K": [0.53, 0.54, 0.62, 0.84], "900 K": [0.65, 0.65, 0.7, 0.9]}, "seebeck_mass_in_electron_masses": {"300 K": [0.43, 0.47, 0.71, 1.6], "600 K": [0.66, 0.68, 0.84, 1.6], "900 K": [0.93, 0.94, 1.0, 1.6]}, "highest_power_factor_over_relaxation_time_1e10_W_per_m_K2_s": {"300 K": 7.5, "600 K": 27, "900 K": 49}, "doping_at_that_power_factor_per_cm3": {"300 K": 1e+21, "600 K": 1e+21, "900 K": 1e+21}, "seebeck_coefficient_at_that_power_factor_microvolt_per_K": {"300 K": 46, "600 K": 90, "900 K": 125}, "with_a_coefficient_of_at_least_100_microvolt_per_K": {"highest_power_factor_over_relaxation_time_1e10_W_per_m_K2_s": {"300 K": 4.1, "600 K": 24}, "doping_at_that_power_factor_per_cm3": {"300 K": 8e+19, "600 K": 7e+20}, "seebeck_coefficient_at_that_power_factor_microvolt_per_K": {"300 K": 101, "600 K": 100}}, "gap_of_these_bands_eV": 0.14}, "structure": {"cell": {"a": 8.445, "b": 8.477, "c": 7.086, "beta": 125.56}, "sites": [["Cu", "4b", 0, 0.2242, 0], ["Cd", "2a", 0.4713, 0, 0.4572], ["Ge", "2a", 0.0076, 0, 0.4664], ["Te", "2a", 0.6253, 0, 0.1921], ["Te", "4b", 0.1309, 0.2377, 0.7524], ["S", "2a", 0.0962, 0, 0.2144]], "relaxed_in": "r²SCAN+rVV10", "starting_structure": "a calculated one from the Open Quantum Materials Database"}, "ground_state": {"method": "r²SCAN+rVV10", "program": "dft", "energy_above_hull_meV_per_atom": 34, "magnetic_order": "none"}, "notes_on_the_results": {"notes": ["The undoped crystal's own electrons and holes change the coefficient by 10 μV/K or more up to 10¹⁸ per cm³ at 300 K, up to 10¹⁹ at 600 K and up to 10²⁰ at 900 K, and the second set's often at heavier doping and lower temperature too. Those values, of which some even have their sign reversed, hang on the gap, and on giving electrons and holes the same relaxation time. r²SCAN usually makes a gap too narrow. HSE06 gives these bands a gap of 0.66 eV.", "The bands have a gap of 0.14 eV, against a gap of 0.22 eV without spin–orbit coupling. A narrow gap or an overlap can change much with the method, and these results with it.", "Within 0.3 eV of their top, the valence bands have maxima at a point near k = (0.01, 0.04, −0.01) (one valley, with one spin). Here k is in the reciprocal axes of the conventional cell. Valleys with a barrier of under 15 meV between them count as one. Where the coupling parts the spins, a valley that is named for a point may lie beside it.", "The highest power factor is sought among the dopings of 10¹⁷ to 10²¹ per cm³ that give the coefficient the carriers' own sign, and leave the Fermi level within 0.5 eV of the gap. At 300, 600 and 900 K it is still rising at one of those limits. At 300 and 600 K its coefficient is under 100 μV/K in size, so the carriers' own conduction of heat would leave a poor thermoelectric."]}, "run_times": {"this_property": ["r²SCAN single point, 2 runs (8 atoms): 8 s (48 k-points) and 20 s (200 k-points) on 4 vCPUs (AMD EPYC).", "r²SCAN single point with band energies (8 atoms, 120 k-points, bands at 172 k-points): 15 s on 16 vCPUs (AMD EPYC).", "r²SCAN single point with band energies (8 atoms, 120 k-points, bands at 10 k-points): 13 s on 4 vCPUs (AMD EPYC).", "r²SCAN+SOC single point with band energies, 4 runs (8 atoms, 100 k-points): from 31 s (bands at 45 k-points) to 79 s (bands at 167 k-points) on 16 vCPUs (AMD EPYC), summing to 3.6 min.", "BoltzTraP2, band interpolation and Boltzmann transport (8 atoms, 8 bands, 399 irreducible k-points): 23 s on 4 vCPUs (AMD EPYC).", "BoltzTraP2, band interpolation and search for valleys (8 atoms, 8 bands, 399 irreducible k-points): 17 s on 4 vCPUs (AMD EPYC).", "Together these used 68 vCPU-minutes."]}}